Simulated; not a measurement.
{"formula": "Co2Ge3S3", "space_group": "R-3", "property": "point defect", "of": {"defect": "S vacancy", "site": ["S", "18f", 0.0538, 0.4529, 0.1002]}, "method": {"name": "HSE06 supercell at one k-point, with the atoms held where r²SCAN left them after a search in PBEsol, and corrected for its size", "program": "VASP 6.6.1, with our DFT code for the band gap and the permittivities, and pydefect 0.10.1 for the correction", "known_error": "Seven anion vacancies' levels were 0.5 eV from measured ones on average."}, "notes": ["VASP then ran HSE06 on six of the defect's structures and on the perfect cell, with the atoms held. Those are the states that were stable in r²SCAN or might become so, and the hybrid hasn't tested any other charge. The valence-band top is the perfect cell's highest level, moved by r²SCAN's step from its k-point to the true top, and the gap of 1.2 eV is HSE06's by our DFT code.", "This method has missed carriers that trap themselves on low-spin Co in its oxides, so it may miss one on Co here, and a level near a band edge may in truth be deeper.", "Each charge's spin was chosen at a k-point that splits degenerate levels, and in PBEsol unless another came close there, so a higher one may be the true one.", "HSE06 may make the gap of a non-magnetic compound of Co far too wide, as it does pyrite's by over 1 eV, so levels may lie nearer one edge or both than is given."], "caution": "Some of these results are doubtful; see the notes after them.", "values": {"host_band_gap_eV": 1.19}, "structure": {"cell": {"a": 11.304, "c": 13.877}, "sites": [["Co", "6c", 0, 0, 0.2447], ["Co", "18f", 0.0004, 0.4981, 0.7563], ["Ge", "18f", 0.0109, 0.8376, 0.3396], ["Ge", "18f", 0.0602, 0.4557, 0.6057], ["S", "18f", 0.0189, 0.8381, 0.8345], ["S", "18f", 0.0538, 0.4529, 0.1002]], "relaxed_in": "r²SCAN", "starting_structure": "a calculated one from the Materials Project"}, "ground_state": {"method": "r²SCAN", "program": "our DFT code", "energy_above_hull_meV_per_atom": 0, "magnetic_order": "none"}, "notes_on_the_results": {"notes": ["Charges from +2 to −4 were calculated, in a supercell of 64 atoms whose images lie 11.3 Å apart. There, at one mean-value k-point, away from Γ, VASP relaxed 21 defect structures with PBEsol, and then, with r²SCAN, the best at each charge that the defect held. A relaxation stops, often at its first step in the second functional, once it is predicted to gain under 4 meV more in the first or 8 meV in the second, and that gain is counted. One that runs out of steps may have up to 50 meV left. The size correction (after Kumagai and Oba) uses a static permittivity of 22. Of two sites it is on the one that is lowest at a charge of 0, by 0.06 eV in PBEsol. Its other charges were started only there, and on another site its levels may differ.", "In a hybrid, at least one of this crystal's defects came out stable throughout the gap with its spin spread over many atoms. So the host's own atoms probably take moments in any cell that has spin, which then lies far too low beside those that were run without it. No charge or level here is settled.", "A carrier that is widely spread in r²SCAN isn't shown to be localised in the hybrid. In so small a cell its exchange with itself and the size correction then make its level too deep, so that isn't settled.", "As the Fermi level rises through the gap, the defect's charge seems to go from +1 to 0, then −1, then −2. (+1/0) isn't settled, and came out 0.03 eV above the valence-band top and 1.16 eV below the conduction-band bottom. (0/−1) isn't settled, and came out 0.50 eV above the valence-band top and 0.69 eV below the conduction-band bottom. (−1/−2) isn't settled, and came out 0.72 eV above the valence-band top and 0.47 eV below the conduction-band bottom.", "Counting from the valence-band top, the study from r²SCAN's energies, in the same gap, has (0/−1) at 0.87 eV; (−1/−2) at 1.03 eV.", "At a charge of 0, its 2 nearest Co (at first 2.23 to 2.26 Å away) move about 0.05 Å outwards, and its 2 nearest Ge (at first 2.38 to 2.56 Å away) move by up to 0.3 Å outwards and 0.4 Å inwards. At a charge of −1, with one unpaired electron and 53% of the atoms' spin on three Co, its 2 nearest Co (at first 2.23 to 2.26 Å away) move about 0.05 Å outwards, and its 2 nearest Ge (at first 2.38 to 2.56 Å away) move by up to 0.3 Å outwards and 0.4 Å inwards. At a charge of +1, with one unpaired electron and 52% of the atoms' spin on three Co, its 2 nearest Co (at first 2.23 to 2.26 Å away) move about 0.05 Å outwards, and its 2 nearest Ge (at first 2.38 to 2.56 Å away) move by up to 0.3 Å outwards and 0.1 Å inwards. At a charge of −2, with two unpaired electrons and 52% of the atoms' spin on three Co, its 2 nearest Co (at first 2.23 to 2.26 Å away) move about 0.05 Å outwards, and its 2 nearest Ge (at first 2.38 to 2.56 Å away) move by up to 0.3 Å outwards and 0.4 Å inwards.", "At a charge of −3, HSE06 leaves a force of 1.2 eV/Å, net of any in the perfect cell, on an atom of a localised state that misses being stable by 0.35 eV, so that state might gain up to some tenths of an eV by relaxing.", "The study in r²SCAN has these doubts, which the hybrid hasn't tested. A separate search, for the crystal's doping limits, found this defect lower, with a formation energy at the valence-band top of 3.96 eV at a charge of −2, though perhaps on another site. So a stable charge or a level may be missing or wrong here.", "The remaining notes are on the crystal's structure and ground state.", "At its size, the gap in r²SCAN is typically 20 to 40% too narrow, by our tests, and can be under half the real one."]}, "run_times": {"this_property": ["Our DFT code, r²SCAN single point (32 atoms, 3×3×3 k-mesh): 19 s on 4 vCPUs (Intel Xeon 6975P-C).", "Our DFT code, HSE06 single point with band energies (32 atoms, 32 k-points, bands at 1 k-point): 2.2 min on 32 vCPUs (AMD EPYC).", "Our DFT code, HSE06 single point (32 atoms, 32 k-points): 4.6 min on 16 vCPUs (AMD EPYC).", "Our DFT code, r²SCAN single point with band energies (32 atoms, 54 k-points, bands at 4 k-points): 10 s on 16 vCPUs (AMD EPYC).", "Our DFT code, r²SCAN DFPT Γ-point phonons, permittivity and Born charges with their ground state (32 atoms, 54 k-points, further k-points of its own for the field's response): 10 s on one H100 GPU.", "pydefect, finite-size charge corrections, 28 runs: 2 to 3 s each on 4 vCPUs (AMD EPYC), summing to 63 s.", "Its runs, timed or not, include those on the perfect crystal, and the semilocal search for the defect's structures."]}}